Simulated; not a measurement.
{"compound": "CoGa2(C5H10O2)2(tBu)4", "formula": "C26H56CoGa2O4", "g_per_mol": 631.1, "ligands_with_charges_guessed_from_their_bond_lengths": {"C5H10O2": "CC(C)(C[O-])C[O-], bound by 2 O to 3 metal atoms", "tBu": "C[C-](C)C, bound by 1 C"}, "crystal": "The start is a measured structure (at 293 K, Stephen J. Obrey et al., 2002, doi:10.1021/ic0106773; COD 4317481). Some of its sites were disordered, and only one of each was kept. As it's used here, it's in P-1 and is made of molecules, with 3 C26H56CoGa2O4 in a primitive cell.", "method": "Plane-wave PAW DFT in VASP 6.6.1, at 520 eV, without spin–orbit coupling. rev-vdW-DF2 relaxed the crystal, with its cell and in its starting symmetry unless a mode at Γ proved clearly unstable, and the free molecule. r²SCAN-D4, r²SCAN+rVV10 and, in all but the dearest crystals, PBE0-D4 are single points on those structures. The compound is taken to stay this crystal and to evaporate whole: melting, other crystal forms, the loss of a ligand and decomposition weren't calculated, so a value doesn't show that it can be sublimed. Each molecule is in a cube that keeps it over 9 Å from its images, with a dipole correction. The crystal's k-mesh is 2×2×1 for its energies, in a primitive cell of 10.7×10.8×21.4 Å, and repeats over at least 10.5 Å for its relaxation. This crystal has no PBE0-D4, as it would probably have taken over 10 hours on the one machine of 32 CPUs that a run has. No larger or smaller molecule was tried in the vapour. Its vibrations weren't calculated, so it has no vapour pressure, and the crystal's stability is untested.", "known_errors": ["In a check against measurements, rev-vdW-DF2 met our marks for enthalpies and temperatures, but missed our mark for changes between like compounds. They're mostly halides, carbonyls, cyclopentadienyls and β-diketonates, with no amide or alkoxide. Some vibrations, single points and gases' shapes were redone after its first scores.", "On 69 measured crystals the enthalpy's mean error was 13% in rev-vdW-DF2, 13% in r²SCAN-D4, 19% in r²SCAN+rVV10 and 11% in PBE0-D4, with biases of +8%, +3%, +17% and +3%. Part of that is the measurements', as two of one compound differ by 13% on average, in the 39 that have several. In rev-vdW-DF2 the change between 92 like pairs was off by 14 kJ/mol (81% of its mean size), with the right sign in 40 of the 53 changes of 10 kJ/mol or more.", "On 29, the kelvins at which a measured pressure is reached were off by 8%, 12%, 8% and 12%, in that order of methods, and the pressures by a mean 1.0, 1.6, 1.0 and 1.7 powers of ten. For the 16 metal-organics, hypothetical packings included, log10 of the calculated pressure over the measured one averaged +1.2, +1.9, +0.1 and +2.4, and 9 M(acac)3's entropies of sublimation were 12 to 20% too high, which r²SCAN+rVV10's high enthalpies offset.", "Hypothetical packings were off by 24% in 25 enthalpies and 15% in 6 temperatures, in rev-vdW-DF2. The worst temperature, ZrBr4's, was off by -44%.", "A second DFT program, our DFT code, repeated 44 early crystals' static energies on the same structures. It differed by a mean 1.5% in r²SCAN+rVV10, but was always lower in rev-vdW-DF2: by 4 to 7% for compounds with carbon, and by up to 18% for halides.", "In small crystals, 680 eV (six tested) or finer grids (five) moved the static energies by 0.6% at most. Another 3 Å on the least vacuum and the mesh's least repeat (eleven) moved them by up to 0.3%, or 2% in SbI3. A larger cell for the vibrations moved six crystals' entropies by up to 1.6%, and their lowest optical modes by up to 7%, but in 39 whose first cell had forces of over 0.04 eV/Å it moved the entropy by up to 6%, and in 17 of those a low mode by 10 to 58%. ", "For a random 30 early molecules of over 35 atoms, a longer search of the gas's shapes, from another seed, gained at most 0.6 kJ/mol (0.3% of the static energy). "], "spin": {"net_unpaired_electrons": "3", "about": "The lowest that was found in r²SCAN, for the molecule in its starting shape. It's held in both phases, with the crystal's molecules parallel. The others may differ in a metal's own spin, and so needn't be a ladder of couplings.", "others_in_kJ_per_mol_above_it": {"1": 17, "5": 423}}, "sublimation": [{"change": "CoGa2(C5H10O2)2(tBu)4, crystal → CoGa2(C5H10O2)2(tBu)4, gas", "static_energy_kJ_per_mol": {"rev-vdW-DF2": 144.3, "r²SCAN-D4": 129.8, "r²SCAN+rVV10": 150.9, "range": "21.1 kJ/mol, 15% of their mean size"}, "enthalpy_at_298_K_kJ_per_mol_guessed_as_2RT_less": {"rev-vdW-DF2": 139.4, "r²SCAN-D4": 124.8, "r²SCAN+rVV10": 145.9, "range": "21.1 kJ/mol, 15% of their mean size"}}], "parts_of_the_first_static_energy_kJ_per_mol": {"parting_the_rigid_molecules_in_rev-vdW-DF2": 153.6, "their_relaxing_in_the_gas_in_rev-vdW-DF2": -9.3, "the_D4_term_of_r²SCAN-D4": 98.7}, "in_rev-vdW-DF2": {"mean_bonds_Å": {"measured": {"Co–O": 1.917, "Ga–O": 1.944, "Ga–C": 1.98}, "relaxed_crystal": {"Co–O": 1.927, "Ga–O": 1.984, "Ga–C": 2.006}, "gas": {"Co–O": 1.933, "Ga–O": 1.985, "Ga–C": 2.007}}, "crystal": {"density_g_per_cm3": 1.322, "short_contacts_between_molecules_Å": {"H···H": 2.18, "C···H": 2.79, "C···C": 3.58}, "space_group": "P-1", "hall_symbol": "-P 1", "cell_Å_and_degrees": [10.705, 10.835, 21.369, 80.67, 82.265, 77.881], "fractional_sites": "Ga 0.1441 0.7627 0.3759; Ga 0.4963 0.2904 0.3110; Ga 0.7588 0.8368 0.0115; Co 0.3266 0.5426 0.3258; Co 0.5000 0.0000 0.0000; O 0.3309 0.6929 0.3622; O 0.5056 0.4627 0.3280; O 0.1453 0.6140 0.3322; O 0.3155 0.3791 0.3051; O 0.5767 0.8222 0.0162; O 0.3239 0.9804 0.0058; C 0.6744 0.6888 0.3859; C 0.5713 0.7201 0.2843; C 0.1424 0.5167 0.2103; C 0.9766 0.3952 0.2690; C 0.1465 0.5855 0.4926; C 0.1405 0.8119 0.5052; C 0.9424 0.7476 0.4811; C 0.2107 0.9459 0.2675; C 0.9920 0.8938 0.2747; C 0.0358 0.0328 0.3486; C 0.4581 0.2350 0.4494; C 0.4124 0.0735 0.3892; C 0.6406 0.0894 0.3954; C 0.5304 0.3930 0.1770; C 0.7204 0.2393 0.2175; C 0.5237 0.1601 0.2022; C 0.4391 0.7039 0.3916; C 0.5968 0.5088 0.3563; C 0.0477 0.5503 0.3225; C 0.1976 0.3409 0.3015; C 0.5685 0.6551 0.3536; C 0.0935 0.4518 0.2755; C 0.0894 0.7245 0.4694; C 0.0934 0.9185 0.3131; C 0.5030 0.1649 0.3912; C 0.5734 0.2699 0.2215; C 0.3153 0.6284 0.0418; C 0.3603 0.7719 0.1142; C 0.7947 0.6608 0.1273; C 0.7338 0.8915 0.1423; C 0.9548 0.8048 0.0952; C 0.7576 0.7929 0.8819; C 0.9285 0.6451 0.9417; C 0.9481 0.8722 0.9037; C 0.5115 0.7203 0.0162; C 0.2883 0.8610 0.0051; C 0.3697 0.7478 0.0448; C 0.8129 0.7964 0.0998; C 0.8541 0.7826 0.9299; H 0.7699 0.6537 0.3617; H 0.6730 0.6463 0.4364; H 0.6627 0.7929 0.3838; H 0.6661 0.6900 0.2582; H 0.5535 0.8247 0.2822; H 0.4981 0.6967 0.2590; H 0.1767 0.4467 0.1767; H 0.2220 0.5645 0.2136; H 0.0644 0.5892 0.1899; H 0.9399 0.3464 0.3151; H 0.8981 0.4707 0.2513; H 0.0012 0.3255 0.2349; H 0.1128 0.5183 0.4682; H 0.1190 0.5623 0.5445; H 0.2525 0.5661 0.4851; H 0.1005 0.9137 0.4911; H 0.2462 0.7993 0.4978; H 0.1137 0.7902 0.5573; H 0.8981 0.8479 0.4662; H 0.9111 0.7252 0.5328; H 0.9010 0.6873 0.4558; H 0.2554 0.8646 0.2417; H 0.2854 0.9672 0.2927; H 0.1820 0.0293 0.2314; H 0.0301 0.8132 0.2475; H 0.9608 0.9789 0.2399; H 0.9050 0.8730 0.3054; H 0.9505 0.0164 0.3816; H 0.0046 0.1187 0.3142; H 0.1053 0.0559 0.3765; H 0.5231 0.2981 0.4550; H 0.4548 0.1655 0.4936; H 0.3607 0.2936 0.4466; H 0.4399 0.0205 0.3479; H 0.3119 0.1238 0.3870; H 0.4144 0.0024 0.4329; H 0.7099 0.1518 0.3952; H 0.6737 0.0338 0.3552; H 0.6471 0.0208 0.4401; H 0.5628 0.4747 0.1901; H 0.4251 0.4175 0.1773; H 0.5721 0.3819 0.1272; H 0.7592 0.3167 0.2311; H 0.7619 0.2275 0.1678; H 0.7569 0.1502 0.2481; H 0.4178 0.1761 0.2074; H 0.5593 0.0680 0.2308; H 0.5562 0.1492 0.1515; H 0.4369 0.6500 0.4405; H 0.4339 0.8051 0.3961; H 0.6939 0.4795 0.3316; H 0.5992 0.4648 0.4070; H 0.0104 0.5013 0.3689; H 0.9664 0.6216 0.3034; H 0.1604 0.2989 0.3496; H 0.2150 0.2655 0.2702; H 0.3733 0.5429 0.0668; H 0.2161 0.6373 0.0650; H 0.3148 0.6126 0.9921; H 0.4131 0.6887 0.1433; H 0.4005 0.8557 0.1179; H 0.2591 0.7887 0.1350; H 0.6929 0.6520 0.1323; H 0.8280 0.6343 0.1756; H 0.8502 0.5889 0.0978; H 0.6300 0.8914 0.1459; H 0.7476 0.9896 0.1247; H 0.7634 0.8680 0.1914; H 0.0161 0.7343 0.0667; H 0.9892 0.7869 0.1432; H 0.9715 0.9003 0.0734; H 0.6982 0.8895 0.8742; H 0.6920 0.7250 0.8970; H 0.8085 0.7717 0.8349; H 0.0002 0.6340 0.9758; H 0.9814 0.6153 0.8966; H 0.8643 0.5769 0.9604; H 0.8978 0.9719 0.8933; H 0.0023 0.8447 0.8584; H 0.0198 0.8689 0.9370; H 0.5614 0.6330 0.0444; H 0.5153 0.6997 0.9667; H 0.1863 0.8666 0.0244; H 0.2972 0.8411 0.9551"}, "gas": {"CoGa2(C5H10O2)2(tBu)4": {"search": "The learned potential OrbMol-v2 relaxed 32 shaken starts, with any groups turned, and no other isomer tried. DFT relaxed the shape that it has in the crystal's start, and the potential's lowest. They ended within 0.3 kJ/mol.", "ligand_atoms_at_bonding_distance": "Co has 4 O; Ga has 2 C and 2 O (×2)", "dipole_D_in_r²SCAN": 0.33, "structure_Å": "Ga 0.209 2.155 -1.980; Ga -0.527 -2.175 1.897; Co 0.386 0.045 0.123; O 0.040 1.941 -0.015; O -0.324 -0.201 1.904; O 0.758 0.259 -1.762; O 0.393 -1.888 0.161; C -1.127 3.190 3.348; C 1.117 2.248 2.723; C 2.812 -1.854 -1.536; C 1.474 -3.142 -3.228; C -2.513 1.154 -2.143; C -2.240 3.612 -2.534; C -1.532 1.979 -4.296; C 2.918 2.881 -1.260; C 2.440 2.752 -3.714; C 1.587 4.691 -2.372; C -3.005 -1.736 0.446; C -2.566 -4.101 1.149; C -3.261 -2.396 2.847; C 1.234 -4.340 2.638; C 2.081 -2.041 3.148; C 0.271 -3.049 4.559; C -0.646 2.706 0.968; C -0.967 0.817 2.660; C 0.814 -0.818 -2.690; C 0.493 -2.707 -0.998; C -0.384 2.225 2.411; C 1.406 -2.112 -2.091; C -1.629 2.227 -2.785; C 1.887 3.188 -2.351; C -2.455 -2.628 1.562; C 0.844 -2.944 3.141; H -0.978 2.904 4.400; H -2.211 3.193 3.146; H -0.754 4.218 3.223; H 1.299 1.944 3.766; H 1.523 3.264 2.585; H 1.681 1.567 2.069; H 3.250 -2.787 -1.146; H 2.799 -1.119 -0.718; H 3.474 -1.467 -2.328; H 0.474 -3.347 -3.647; H 2.117 -2.779 -4.045; H 1.893 -4.094 -2.868; H -2.118 0.138 -2.305; H -3.534 1.186 -2.577; H -2.614 1.298 -1.054; H -1.644 4.418 -2.994; H -2.334 3.836 -1.458; H -3.258 3.667 -2.969; H -0.916 2.742 -4.802; H -2.540 2.013 -4.757; H -1.101 0.991 -4.529; H 3.152 1.805 -1.212; H 2.565 3.190 -0.263; H 3.864 3.422 -1.466; H 3.376 3.302 -3.942; H 1.734 2.955 -4.536; H 2.683 1.676 -3.732; H 0.865 4.959 -3.162; H 2.515 5.267 -2.567; H 1.180 5.046 -1.410; H -4.071 -1.974 0.253; H -2.460 -1.874 -0.503; H -2.948 -0.666 0.704; H -2.196 -4.781 1.935; H -2.004 -4.318 0.225; H -3.625 -4.368 0.958; H -3.215 -1.347 3.184; H -2.911 -3.031 3.678; H -4.330 -2.638 2.678; H 1.666 -4.304 1.624; H 0.376 -5.032 2.617; H 2.000 -4.789 3.303; H 2.516 -1.938 2.140; H 2.862 -2.467 3.808; H 1.848 -1.028 3.515; H -0.609 -3.712 4.604; H -0.029 -2.064 4.958; H 1.030 -3.464 5.253; H -1.739 2.676 0.773; H -0.325 3.765 0.890; H -0.866 0.584 3.740; H -2.052 0.832 2.425; H -0.204 -1.036 -3.076; H 1.438 -0.517 -3.556; H -0.517 -2.876 -1.428; H 0.897 -3.698 -0.707"}}}, "run_times": ["r²SCAN single point on a molecule, to choose its spin, in VASP, 3 runs (89 atoms): 148 to 1,377 s each on 32 vCPUs (AMD EPYC).", "rev-vdW-DF2 relaxation of a crystal and its cell in VASP (267 atoms): 5,541 s on 32 vCPUs (AMD EPYC).", "single points on a crystal, up to r²SCAN+rVV10, in VASP (267 atoms): 4,950 s on 32 vCPUs (Intel Xeon).", "rev-vdW-DF2 single point on a molecule in its crystal's shape, in VASP, 2 runs (89 atoms): 1,865 to 2,953 s each on 32 vCPUs (AMD EPYC, Intel Xeon).", "a search of a molecule's shapes, with the learned potential OrbMol-v2 (89 atoms): 340 s on 8 vCPUs (AMD EPYC).", "rev-vdW-DF2 relaxation of a molecule in VASP, 2 runs (89 atoms): 1,556 to 1,797 s each on 32 vCPUs (AMD EPYC).", "single points on a molecule, up to r²SCAN+rVV10, in VASP (89 atoms): 3,178 s on 32 vCPUs (Intel Xeon).", "single points on a molecule, up to PBE0, in VASP (89 atoms): 6,062 s on 32 vCPUs (AMD EPYC)."]}